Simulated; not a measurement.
{"formula": "Fe2IrSi", "space_group": "F-43m", "property": "plasma frequency and Fermi velocity", "method": {"name": "r²SCAN", "program": "The DFT code and BoltzTraP2 26.3.1", "known_error": "In our tests on 28 metals, its plasma frequencies missed the measured ones by 13% in the median and were mostly too high, most of all in the magnets Fe and FeSn, at 1.7 and 2.6 times the measured."}, "notes": ["BoltzTraP2 interpolated the bands from 145 irreducible k-points. The sums over the Fermi surface are at 300 K, without spin–orbit coupling. The plasma frequency is Drude's, unscreened. All electrons are taken to have one mean free path λ, which isn't calculated. Correlations that make electrons heavier are left out.", "These are the figures of the magnetic order that is given, and can change much with that order.", "The remaining notes are on the crystal's structure and ground state.", "r²SCAN puts the magnetic metals Cr, Fe and Co too low in energy beside many of their compounds, so one that has been made can seem unstable, most of all where that element is among its competing phases.", "r²SCAN can give a metal moments that are too large, or that the real one lacks, and can choose the wrong order."], "structure": {"cell": {"a": 5.798}, "sites": [["Fe", "4a", 0, 0, 0], ["Fe", "4c", 0.25, 0.25, 0.25], ["Ir", "4b", 0.5, 0.5, 0.5], ["Si", "4d", 0.75, 0.75, 0.75]], "relaxed_in": "r²SCAN", "starting_structure": "a calculated one, made by putting other elements into a structure from the Materials Project or the Crystallography Open Database and relaxing it with the learned potential PET-OMat"}, "values": {"plasma_frequency_eV": 5.06, "rms_fermi_velocity_1e5_m_per_s": 5.45, "resistivity_times_mean_free_path_1e-16_ohm_m2": 13.0, "spin_polarisation_of_current_percent": 86}, "ground_state": {"method": "r²SCAN", "program": "dft", "energy_above_hull_meV_per_atom": 29, "magnetic_order": "ferromagnetic"}, "notes_on_the_results": {"notes": ["The mean plasma frequency is 4.88 eV for the majority spin and 1.33 eV for the minority spin, which add in squares. In these sums the two spins have 0.20 and 0.20 states per eV and atom, with root-mean-square velocities of 7.42 and 2.03 × 10⁵ m/s. With one relaxation time, the current's spin polarisation is 86%, in favour of the majority spin.", "The remaining notes are on the crystal's structure and ground state.", "The crystal lies 29 meV per atom above another structure of this formula, one from our own calculations in space group P4/nmm."]}, "run_times": {"this_property": ["r²SCAN single point with band energies, 3 runs (4 atoms, 16×16×16 k-mesh, spin-polarised): from 20 s (bands at 145 k-points) to 31 s (bands at 320 k-points) on 4 vCPUs (AMD EPYC), summing to 73 s.", "BoltzTraP2, band interpolation and Boltzmann transport, 2 runs (4 atoms, 7 bands): 13 s (145 irreducible k-points) and 16 s (56 irreducible k-points) on 4 vCPUs (Intel Xeon).", "Together these used 6.8 vCPU-minutes."]}}